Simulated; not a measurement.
{"formula": "Sc6SbS4", "space_group": "Cmcm", "property": "core-level shift in X-ray photoemission", "of": {"line": "Sc 2p", "reference": "scandium, in space group 194"}, "method": {"name": "r²SCAN without spin–orbit coupling, with a core electron lifted to the Fermi level on one atom in a supercell of 110 atoms, and the valence electrons relaxed (ΔSCF). Our own script subtracts the reference crystal's result", "program": "VASP 6.6.1", "known_error": "In our tests on 43 lines of metals it missed the measured shifts by 0.3 eV on average, and Pd's and Pt's in intermetallics were about 0.6 too high."}, "notes": ["The sites of Sc are numbered as the structure lists them, and a value without a site is the mean over its atoms.", "A positive shift is a higher binding energy than the reference's. The initial-state part is from the level's depth in the ground state, and the screening part is positive where the hole is screened less well than in the reference. Satellites, vibrations and surfaces are left out.", "The level's depth is from the crystal's own cell, and the screening part from two runs of the supercell with the same settings, with the hole and without. There the hole's atom is a species of its own, and the others may have softer PAW files.", "The reference was calculated at its measured structure."], "values": {"binding_energy_from_the_fermi_level_eV": 398.94, "binding_energy_shift_eV": 0.64, "initial_state_part_eV": 0.77, "screening_part_eV": -0.13, "binding_energy_from_the_fermi_level_by_site_eV": {"Sc1": 399.12, "Sc2": 398.69, "Sc3": 399.11, "Sc4": 398.8}, "binding_energy_shift_by_site_eV": {"Sc1": 0.82, "Sc2": 0.39, "Sc3": 0.81, "Sc4": 0.5}, "initial_state_part_by_site_eV": {"Sc1": 1.02, "Sc2": 0.4, "Sc3": 1.05, "Sc4": 0.56}, "screening_part_by_site_eV": {"Sc1": -0.2, "Sc2": -0.01, "Sc3": -0.24, "Sc4": -0.06}, "counted_from": "the Fermi level", "reference_counted_from": "the Fermi level"}, "structure": {"cell": {"a": 3.77, "b": 12.114, "c": 18.675}, "sites": [["Sc", "4a", 0, 0, 0], ["Sc", "4c", 0, 0.1518, 0.25], ["Sc", "8f", 0, 0.2738, 0.5848], ["Sc", "8f", 0, 0.4595, 0.1596], ["Sb", "4c", 0, 0.8327, 0.25], ["S", "8f", 0, 0.0916, 0.1227], ["S", "8f", 0, 0.3615, 0.0409]], "relaxed_in": "r²SCAN", "starting_structure": "a calculated one from the Alexandria database"}, "ground_state": {"method": "r²SCAN", "program": "our DFT code", "energy_above_hull_meV_per_atom": 20, "magnetic_order": "none"}, "run_times": {"this_property": ["VASP, r²SCAN ground state with its core levels, 2 runs: 26 s (2 atoms, 5,200 k-points) and 16 min (22 atoms, 216 k-points) on 16 vCPUs (AMD EPYC).", "VASP, r²SCAN ΔSCF core-level binding energy from a ground state and a core-hole run, 5 runs: from 11 min (36 atoms, 48 k-points) to 1.8 h (110 atoms, 16 k-points) on 16 vCPUs, summing to 5.6 h.", "Together these used 93 vCPU-hours.", "Its runs, timed or not, include those on its reference."]}}